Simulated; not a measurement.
{"series": "Ions by the loss of I from SiBrIX2, in the gas", "what_changes": "the ligand X", "about": "These values are gathered from the members' own records, and the series may have further members that aren't given here. A pair of members is compared in the methods that have both. The methods disagree on it if two put it in opposite orders, each by more than any stated margin, and it's otherwise too close to tell if one is within that margin. Signs are counted likewise. A percentage is null where the mean size is within the margin. Agreement between methods doesn't show that they're right.", "quantities": [{"quantity": "the threshold at 0 K of dissociative attachment, with the electron on what is lost, in eV", "methods_and_checks": ["A threshold is the least energy that an electron has to bring for the parts at rest, with no barrier or resonance calculated, and a negative one means that the step gives out energy. Single points in PySCF, in a triple-zeta basis with diffuse functions (quadruple zeta for CCSD(T)), on ωB97X-D3(BJ) structures, with a shared spin–orbit shift and, unless the value is vertical, zero-point energy. A member may never have been made. Each ion has the lowest form that any start reached. Other isomers weren't searched for, and may lie lower. Thresholds of attachment aren't checked against measurements."], "members": [{"member": "e⁻ + SiH2BrI → SiH2Br + I⁻ (X = H)", "ωB97M-V": 0.17, "PBE0-D3(BJ)": 0.13, "r²SCAN-D4": 0.02, "B2GP-PLYP-D3(BJ)": 0.19, "CCSD(T)": 0.14}, {"member": "e⁻ + SiF2BrI → SiF2Br + I⁻ (X = F)", "ωB97M-V": 0.3, "PBE0-D3(BJ)": 0.23, "r²SCAN-D4": 0.14, "B2GP-PLYP-D3(BJ)": 0.3, "CCSD(T)": 0.28}, {"member": "e⁻ + SiCl2BrI → SiCl2Br + I⁻ (X = Cl)", "ωB97M-V": 0.1, "PBE0-D3(BJ)": 0.04, "r²SCAN-D4": -0.09, "B2GP-PLYP-D3(BJ)": 0.12, "CCSD(T)": 0.07}], "agreement": {"margin": 0.05, "all methods": {"on_each_member's_sign": {"agree": 1, "disagree": 1, "too_close_to_tell": 1}, "on_each_pair's_order": {"agree": 3, "disagree": 0}}, "PBE0-D3(BJ) against ωB97M-V": {"on_each_member's_sign": {"agree": 2, "disagree": 0, "too_close_to_tell": 1}, "on_each_pair's_order": {"agree": 3, "disagree": 0}, "mean_difference": -0.0567, "mean_absolute_difference_as_percent_of_the_mean_size": 29.8, "mean_absolute_difference_in_changes_between_members_as_percent_of_their_mean_size": 15.0}, "r²SCAN-D4 against ωB97M-V": {"on_each_member's_sign": {"agree": 1, "disagree": 1, "too_close_to_tell": 1}, "on_each_pair's_order": {"agree": 3, "disagree": 0}, "mean_difference": -0.167, "mean_absolute_difference_as_percent_of_the_mean_size": 87.7, "mean_absolute_difference_in_changes_between_members_as_percent_of_their_mean_size": 20.0}, "B2GP-PLYP-D3(BJ) against ωB97M-V": {"on_each_member's_sign": {"agree": 3, "disagree": 0}, "on_each_pair's_order": {"agree": 3, "disagree": 0}, "mean_difference": 0.0133, "mean_absolute_difference_as_percent_of_the_mean_size": 7.0, "mean_absolute_difference_in_changes_between_members_as_percent_of_their_mean_size": 10.0}, "CCSD(T) against ωB97M-V": {"on_each_member's_sign": {"agree": 3, "disagree": 0}, "on_each_pair's_order": {"agree": 3, "disagree": 0}, "mean_difference": -0.0267, "mean_absolute_difference_as_percent_of_the_mean_size": 14.0, "mean_absolute_difference_in_changes_between_members_as_percent_of_their_mean_size": 5.0}}}, {"quantity": "the threshold at 0 K of dissociative ionisation, in eV", "methods_and_checks": ["A threshold is the least energy that an electron has to bring for the parts at rest, with no barrier or resonance calculated, and a negative one means that the step gives out energy. Single points in PySCF, in a triple-zeta basis with diffuse functions (quadruple zeta for CCSD(T)), on ωB97X-D3(BJ) structures, with a shared spin–orbit shift and, unless the value is vertical, zero-point energy. A member may never have been made. Each ion has the lowest form that any start reached. Other isomers weren't searched for, and may lie lower. The check that follows covers only the members that are marked as within it. On 16 measured thresholds of dissociative ionisation (of halomethanes, three hydrides and three carbonyls), ωB97M-V is off by a mean of 0.25 eV (2.1%), which passes the limit of 3% that was set beforehand, as do its trends."], "members": [{"member": "e⁻ + SiH2BrI → SiH2Br⁺ + I + 2 e⁻ (X = H)", "ωB97M-V": 10.78, "PBE0-D3(BJ)": 10.98, "r²SCAN-D4": 10.97, "B2GP-PLYP-D3(BJ)": 10.83, "CCSD(T)": 10.84}, {"member": "e⁻ + SiF2BrI → SiF2Br⁺ + I + 2 e⁻ (X = F)", "ωB97M-V": 11.53, "PBE0-D3(BJ)": 11.7, "r²SCAN-D4": 11.67, "B2GP-PLYP-D3(BJ)": 11.58, "CCSD(T)": 11.57}, {"member": "e⁻ + SiCl2BrI → SiCl2Br⁺ + I + 2 e⁻ (X = Cl)", "ωB97M-V": 10.7, "PBE0-D3(BJ)": 10.86, "r²SCAN-D4": 10.79, "B2GP-PLYP-D3(BJ)": 10.77, "CCSD(T)": 10.75}], "agreement": {"margin": 0.05, "all methods": {"on_each_member's_sign": {"agree": 3, "disagree": 0}, "on_each_pair's_order": {"agree": 3, "disagree": 0}}, "PBE0-D3(BJ) against ωB97M-V": {"on_each_member's_sign": {"agree": 3, "disagree": 0}, "on_each_pair's_order": {"agree": 3, "disagree": 0}, "mean_difference": 0.177, "mean_absolute_difference_as_percent_of_the_mean_size": 1.6, "mean_absolute_difference_in_changes_between_members_as_percent_of_their_mean_size": 4.8}, "r²SCAN-D4 against ωB97M-V": {"on_each_member's_sign": {"agree": 3, "disagree": 0}, "on_each_pair's_order": {"agree": 3, "disagree": 0}, "mean_difference": 0.14, "mean_absolute_difference_as_percent_of_the_mean_size": 1.3, "mean_absolute_difference_in_changes_between_members_as_percent_of_their_mean_size": 12.0}, "B2GP-PLYP-D3(BJ) against ωB97M-V": {"on_each_member's_sign": {"agree": 3, "disagree": 0}, "on_each_pair's_order": {"agree": 3, "disagree": 0}, "mean_difference": 0.0567, "mean_absolute_difference_as_percent_of_the_mean_size": 0.5, "mean_absolute_difference_in_changes_between_members_as_percent_of_their_mean_size": 2.4}, "CCSD(T) against ωB97M-V": {"on_each_member's_sign": {"agree": 3, "disagree": 0}, "on_each_pair's_order": {"agree": 3, "disagree": 0}, "mean_difference": 0.05, "mean_absolute_difference_as_percent_of_the_mean_size": 0.5, "mean_absolute_difference_in_changes_between_members_as_percent_of_their_mean_size": 2.4}}}, {"quantity": "the threshold at 0 K of dissociative attachment, with the electron on what remains, in eV", "methods_and_checks": ["A threshold is the least energy that an electron has to bring for the parts at rest, with no barrier or resonance calculated, and a negative one means that the step gives out energy. Single points in PySCF, in a triple-zeta basis with diffuse functions (quadruple zeta for CCSD(T)), on ωB97X-D3(BJ) structures, with a shared spin–orbit shift and, unless the value is vertical, zero-point energy. A member may never have been made. Each ion has the lowest form that any start reached. Other isomers weren't searched for, and may lie lower. Thresholds of attachment aren't checked against measurements."], "members": [{"member": "e⁻ + SiH2BrI → SiH2Br⁻ + I (X = H)", "ωB97M-V": 1.03, "PBE0-D3(BJ)": 1.2, "r²SCAN-D4": 1.2, "B2GP-PLYP-D3(BJ)": 1.21, "CCSD(T)": 1.07}, {"member": "e⁻ + SiF2BrI → SiF2Br⁻ + I (X = F)", "ωB97M-V": 0.35, "PBE0-D3(BJ)": 0.56, "r²SCAN-D4": 0.62, "B2GP-PLYP-D3(BJ)": 0.53, "CCSD(T)": 0.46}, {"member": "e⁻ + SiCl2BrI → SiCl2Br⁻ + I (X = Cl)", "ωB97M-V": -0.07, "PBE0-D3(BJ)": 0.14, "r²SCAN-D4": 0.14, "B2GP-PLYP-D3(BJ)": 0.11, "CCSD(T)": 0.02}], "agreement": {"margin": 0.05, "all methods": {"on_each_member's_sign": {"agree": 2, "disagree": 1}, "on_each_pair's_order": {"agree": 3, "disagree": 0}}, "PBE0-D3(BJ) against ωB97M-V": {"on_each_member's_sign": {"agree": 2, "disagree": 1}, "on_each_pair's_order": {"agree": 3, "disagree": 0}, "mean_difference": 0.197, "mean_absolute_difference_as_percent_of_the_mean_size": 40.7, "mean_absolute_difference_in_changes_between_members_as_percent_of_their_mean_size": 3.6}, "r²SCAN-D4 against ωB97M-V": {"on_each_member's_sign": {"agree": 2, "disagree": 1}, "on_each_pair's_order": {"agree": 3, "disagree": 0}, "mean_difference": 0.217, "mean_absolute_difference_as_percent_of_the_mean_size": 44.8, "mean_absolute_difference_in_changes_between_members_as_percent_of_their_mean_size": 9.1}, "B2GP-PLYP-D3(BJ) against ωB97M-V": {"on_each_member's_sign": {"agree": 2, "disagree": 1}, "on_each_pair's_order": {"agree": 3, "disagree": 0}, "mean_difference": 0.18, "mean_absolute_difference_as_percent_of_the_mean_size": 37.2, "mean_absolute_difference_in_changes_between_members_as_percent_of_their_mean_size": 0.0}, "CCSD(T) against ωB97M-V": {"on_each_member's_sign": {"agree": 2, "disagree": 0, "too_close_to_tell": 1}, "on_each_pair's_order": {"agree": 3, "disagree": 0}, "mean_difference": 0.08, "mean_absolute_difference_as_percent_of_the_mean_size": 16.6, "mean_absolute_difference_in_changes_between_members_as_percent_of_their_mean_size": 6.4}}}]}